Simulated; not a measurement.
{"title": "On bare anatase TiO₂(101), one Ti atom takes 4 tfac", "sort": "removal by an acid", "process": "A model of a step in thermal atomic layer etching. Materials and reagents are varied systematically, so this pair needn't be a known or workable etch.", "surface": "bare anatase TiO₂(101). The reacting atom is one of the top Ti atoms, chosen for its low coordination. It starts with 5 O as neighbours.", "notation": "Each energy is that of its equation's right side less the left, so it's negative where energy is released. What isn't in square brackets is a gas. tfac is trifluoroacetylacetonate.", "series": [{"series": "On oxides, a metal atom takes 4 tfac", "what_changes": "the surface", "here": "bare anatase TiO₂(101)"}, {"series": "On bare anatase TiO₂(101), one Ti atom takes 4 of an anionic ligand", "what_changes": "the ligand", "here": "tfac"}, {"series": "On bare anatase TiO₂(101), one Ti atom takes one tfac after another", "what_changes": "their number", "here": 4}, {"series": "On oxides, a metal atom takes as many tfac as its valence", "what_changes": "the surface", "here": "bare anatase TiO₂(101)"}], "method": {"slab": "The slab was cut from the bulk crystal, with 4 corrugated layers, of which the lowest is held. Its back is bare and relaxed. For this record DFT relaxed all but the 48 held atoms of the slab's 192 (Ti₆₄O₁₂₈), in a periodic cell of 12.73 by 12.73 Å at 107° (1.55 nm²) that is 32.5 Å high.", "dft": "Plane-wave PAW DFT in our DFT code, with a cutoff of 570 eV (around which the plane waves fade out), the Γ point alone, Gaussian smearing of 0.02 eV and a dipole correction. Each gas is one molecule in a box, at the same cutoff. Structures were converged on r²SCAN+rVV10's own forces, to 0.03 eV/Å unless a doubt says otherwise, by our optimiser, in which a learned potential only chooses the next point. Each energy is then a single point with a search for lower electronic states, magnetic ones included. The values in HSE06-D3(BJ), rev-vdW-DF2, RPBE and ωB97M-V are such single points on r²SCAN+rVV10's structures, and not those methods' own minima or saddles. RPBE has no dispersion term, so can put a state that dispersion binds, as it does a large adsorbed molecule, far too high.", "search": "Each changed surface was searched with the potential PET-MAD-S 1.6, learned from r²SCAN without spin, with D3(BJ) added, in 528 to 816 relaxations from random starts, short hot dynamics, ligands placed anew, hops of anions and hops of protons. Only forms in which every ligand is whole and bonded to the reacting atom, and no other metal atom has moved by over 1.6 Å, were counted. Those counts include a deeper search, from new starts and with more moves of anions, for the surface with 3 tfac on its Ti atom and 3 H on its O atoms, the surface with 4 tfac on its Ti atom and 4 H on its O atoms and the surface without its Ti atom and with 4 H in its place. The vacancy was also searched without the limit on moves, which gained 0.1 eV at most. Molecules' shapes and spins were searched with the learned potential OrbMol-v2. DFT relaxed the lowest one or few of each, and its own lowest is given. A lower form may exist.", "crystal": "The bulk crystal is TiO₂ in the space group I4_1/amd, relaxed in r²SCAN+rVV10, with a 6×6×7 mesh of k-points."}, "known_errors": ["This sort missed our check against whether acetylacetone etches oxide powders continuously, a little or not at all, which tests only an order. Over 9 cases, the energy of an atom's whole removal from one flat face in r²SCAN+rVV10 put 7 of 20 like pairs (35%) in the measured order, where the mark was 75% and chance gives 50%. So these energies alone don't tell which oxides an acid etches. No other acid was tested. Split afterwards, 4 of 6 pairs of one valence were right, but only 3 of the other 14. The likely reason is that these energies lack the entropy of the gas that is used up, and so favour a metal that takes more ligands.", "A search with twice the effort and another seed led DFT to a form of one of the changed surfaces over 0.1 eV lower in 11 of 46 repeated cases (by up to 1.33 eV). Those repeats were made without any deeper search. On halides, slabs with 1.5 to 2.1 times the atoms changed 12 cases' energies by 0.076 eV on average (2.1% of their mean size), and by at most 0.22. VASP, on the same structures and where it found the same total moments, changed 26 cases' energies by 0.035 eV on average (1.3% of their mean size), and by at most 0.18. A finer k-mesh changed 24 cases' energies by 0.007 eV on average (0.2% of their mean size), and by at most 0.08.", "With two or more ligands on the atom, one search alone can miss a far lower form. ", "Molecules and crystals passed our check of the changes between like cases, against measured or tabulated enthalpies, which include the vibrations that these energies lack. r²SCAN+rVV10's mean errors, with their shares of the enthalpies' mean size, were 0.17 eV (5%) for 19 sublimations of halides, 0.10 eV (9%) for 13 gaseous dimers and adducts, 0.31 eV (33%) for 9 gas reactions that each exchange two to four F for Cl (half of it from InF₃ alone) and 0.33 eV (35%) for 4 reactions that form gaseous acetylacetonates. In the first two groups its values mostly lie above the enthalpies. On r²SCAN+rVV10's structures the four shares were 4, 8, 50 and 52% in HSE06-D3(BJ); 11, 10, 39 and 46% in rev-vdW-DF2; 43, 42, 41 and 53% in RPBE; 4, 5, 35 and 24% in ωB97M-V.", "Energies are electronic ones, extrapolated to no smearing, with no zero-point, thermal or entropy terms and no spin–orbit coupling. They hold for this slab and coverage, and the slab's size wasn't varied for this case.", "These are differences between minima. No barrier was calculated, nor any decomposition of the ligands, and each gas is the one written molecule, though some would condense or form larger ones."], "doubts": ["Some of these results are doubtful; see the notes after them."], "values": [{"quantity": "energy to take up the last ligand from its acid", "definition": "[the surface with 3 tfac on its Ti atom and 3 H on its O atoms] + Htfac → [the surface with 4 tfac on its Ti atom and 4 H on its O atoms]", "eV": {"r²SCAN+rVV10": -1.24, "HSE06-D3(BJ)": -1.05, "rev-vdW-DF2": -0.8, "RPBE": 1.11, "ωB97M-V": -1.31}, "agreement": "The 4 methods with dispersion agree on the sign, and span 0.51 eV, or 41% of r²SCAN+rVV10's value. RPBE, without dispersion, has the opposite sign to r²SCAN+rVV10."}, {"quantity": "energy for the atom to leave with its ligands", "definition": "[the surface with 4 tfac on its Ti atom and 4 H on its O atoms] → [the surface without its Ti atom and with 4 H in its place] + Ti(tfac)₄", "eV": {"r²SCAN+rVV10": 3.41, "HSE06-D3(BJ)": 3.66, "rev-vdW-DF2": 2.6, "RPBE": -1.09, "ωB97M-V": 3.64}, "agreement": "The 4 methods with dispersion agree on the sign, and span 1.06 eV, or 31% of r²SCAN+rVV10's value. RPBE, without dispersion, has the opposite sign to r²SCAN+rVV10."}, {"quantity": "energy of the whole removal from this site", "definition": "[the starting surface] + 4 Htfac → [the surface without its Ti atom and with 4 H in its place] + Ti(tfac)₄", "eV": {"r²SCAN+rVV10": -1.18, "HSE06-D3(BJ)": -0.42, "rev-vdW-DF2": -0.82, "RPBE": 0.79, "ωB97M-V": -1.16}, "agreement": "The 4 methods with dispersion agree on the sign, and span 0.76 eV, or 64% of r²SCAN+rVV10's value. RPBE, without dispersion, has the opposite sign to r²SCAN+rVV10."}, {"quantity": "energy of the whole removal from the bulk crystal", "definition": "[one Ti atom's share of the bulk crystal] + 4 Htfac → Ti(tfac)₄ + 2 H₂O", "eV": {"r²SCAN+rVV10": 0.38, "HSE06-D3(BJ)": 0.93, "rev-vdW-DF2": 0.48, "RPBE": 1.15, "ωB97M-V": 0.35}, "agreement": "The 4 methods with dispersion agree on the sign, and span 0.58 eV, or 153% of r²SCAN+rVV10's value. RPBE, without dispersion, has the same sign as r²SCAN+rVV10."}], "notes": ["In the search for the surface with 3 tfac on its Ti atom and 3 H on its O atoms, the learned potential met a form 0.43 eV below its own lowest, in which a ligand was no longer bonded to the reacting atom, and which DFT didn't calculate. That form was passed over, so the state may be metastable.", "With 3 tfac, the Ti atom has moved 3.2 Å from its site, and is already partly removed.", "In the search for the surface with 4 tfac on its Ti atom and 4 H on its O atoms, the learned potential met a form 0.17 eV below its own lowest, in which a ligand was no longer bonded to the reacting atom, and which DFT didn't calculate. That form was passed over, so the state may be metastable.", "With 4 tfac, the Ti atom has moved 3.2 Å from its site, and is already partly removed.", "Around the vacancy, 1 proton lies under the surface, and no way there was calculated. So that state's energy isn't that of binding on top."], "states": {"about": "All of these are r²SCAN+rVV10's, unless a key names another method. An atom's number is its place in the cell, and a bonded neighbour is any atom within about 1.3 times the sum of the covalent radii. A slab's gap and edges are those of the whole thin slab at its k-points, surface states and underside included, so they aren't the material's own. Where a molecule has no bound empty level, its LUMO is a state of its box. The dipole is the whole cell's, and is positive where its positive end is on top. Numbers differ from state to state. Positions are those of the reacting atom, its ligands and their bonded neighbours, or of the atoms around a vacancy, with the vacuum along +z.", "each": [{"state": "the starting surface", "formula": "Ti₆₄O₁₂₈", "bonded_neighbours_Å": {"Ti181": "O149 1.77, O189 1.82, O173 1.97, O175 1.97, O164 2.03"}, "bonds_that_tie_it_to_the_surface_Å": {"Ti181": [1.77, 1.82, 1.97, 1.97, 2.03]}, "bader_charges_e": {"Ti181": 2.29}, "gap_eV": {"r²SCAN+rVV10": 2.84, "HSE06-D3(BJ)": 3.98}, "band_edges_from_the_vacuum_eV": {"r²SCAN+rVV10": {"highest_filled": -7.83, "lowest_empty": -4.99}, "HSE06-D3(BJ)": {"highest_filled": -8.55, "lowest_empty": -4.58}}, "dipole_e_Å": 0.01, "positions_Å": "O149 4.03 8.75 16.42; O164 6.37 7.03 17.39; O173 4.08 6.37 18.14; O175 6.32 9.41 18.14; Ti181 4.79 8.19 17.92; O189 3.51 9.14 18.80"}, {"state": "the surface with 3 tfac on its Ti atom and 3 H on its O atoms", "formula": "Ti₆₄C₁₅H₁₅O₁₃₄F₉", "other_starts_relaxed_by_dft_lie_higher_by_eV": [0.12, 0.17, 0.2, 0.37], "bonded_neighbours_Å": {"Ti181": "O189 1.77, O210 1.91, O233 1.98, O205 1.99, O196 1.99, O224 2.11", "H193": "O173 0.97", "H194": "O149 0.97", "H195": "O175 0.97"}, "bonds_that_tie_it_to_the_surface_Å": {"Ti181": [1.77]}, "ligands'_bonds_to_metal_atoms_Å": ["tfac: O196–Ti181 1.99, O205–Ti181 1.99", "tfac: O210–Ti181 1.91, O219–Ti182 2.09", "tfac: O224–Ti181 2.11, O233–Ti181 1.98"], "rise_from_its_starting_place_Å": 2.76, "bader_charges_e": {"Ti181": 2.36, "O196": -1.18, "O205": -1.21, "O210": -1.2, "O219": -1.23, "O224": -1.2, "O233": -1.21, "sum over the ligands": -1.84}, "gap_eV": {"r²SCAN+rVV10": 2.43, "HSE06-D3(BJ)": 3.3}, "dipole_e_Å": 0.62}, {"state": "the surface with 4 tfac on its Ti atom and 4 H on its O atoms", "formula": "Ti₆₄C₂₀H₂₀O₁₃₆F₁₂", "other_starts_relaxed_by_dft_lie_higher_by_eV": [0.03, 0.13], "bonded_neighbours_Å": {"Ti181": "O189 1.74, O210 1.92, O224 1.96, O193 1.99, O248 2.03, O239 2.17", "H207": "O173 0.97", "H208": "O191 0.98", "H209": "O149 1.00", "H238": "O188 0.97"}, "bonds_that_tie_it_to_the_surface_Å": {"Ti181": [1.74]}, "ligands'_bonds_to_metal_atoms_Å": ["tfac: O193–Ti181 1.99, O202–Ti183 2.03", "tfac: O210–Ti181 1.92, O219–Ti182 2.12", "tfac: O224–Ti181 1.96, O233–Ti184 2.07", "tfac: O239–Ti181 2.17, O248–Ti181 2.03"], "rise_from_its_starting_place_Å": 2.8, "bader_charges_e": {"Ti181": 2.36, "O193": -1.2, "O202": -1.25, "O210": -1.2, "O219": -1.22, "O224": -1.21, "O233": -1.22, "O239": -1.21, "O248": -1.23, "sum over the ligands": -2.59}, "gap_eV": {"r²SCAN+rVV10": 2.3, "HSE06-D3(BJ)": 3.14}, "band_edges_from_the_vacuum_eV": {"r²SCAN+rVV10": {"highest_filled": -6.58, "lowest_empty": -4.28}, "HSE06-D3(BJ)": {"highest_filled": -7.04, "lowest_empty": -3.9}}, "dipole_e_Å": 0.59, "positions_Å": "O149 3.93 8.87 16.54; O173 3.97 6.26 18.27; Ti181 3.64 9.25 20.72; Ti182 -0.49 9.75 18.15; Ti183 7.04 11.16 18.00; Ti184 1.73 12.80 18.13; O188 8.61 7.57 18.83; O189 3.26 9.52 19.04; O191 5.54 12.20 18.84; O193 5.42 8.46 20.35; C194 6.38 8.16 21.12; C195 6.39 6.71 21.66; F196 7.51 6.07 21.23; F197 6.43 6.67 23.00; F198 5.34 6.02 21.25; C199 7.44 8.94 21.53; C200 7.81 10.20 21.00; C201 8.88 11.01 21.67; O202 7.29 10.68 19.96; H203 8.09 8.52 22.29; H204 8.50 12.01 21.85; H205 9.72 11.12 20.97; H206 9.22 10.57 22.60; H207 3.93 7.21 18.41; H208 5.07 11.81 19.60; H209 4.82 9.06 16.96; O210 2.69 7.59 20.88; C211 1.76 6.97 21.49; C212 2.25 5.65 22.11; F213 1.28 4.94 22.70; F214 2.79 4.87 21.15; F215 3.20 5.88 23.03; C216 0.44 7.29 21.62; C217 -0.30 8.26 20.87; C218 -1.77 8.30 21.14; O219 0.21 9.02 20.01; H220 -0.15 6.64 22.25; H221 -1.92 8.69 22.16; H222 -2.19 7.29 21.13; H223 -2.30 8.92 20.43; O224 2.16 10.10 21.69; C225 1.77 10.97 22.53; C226 1.20 10.37 23.82; F227 -0.07 9.94 23.59; F228 1.90 9.31 24.23; F229 1.14 11.24 24.83; C230 1.72 12.34 22.38; C231 1.96 13.04 21.17; C232 1.78 14.53 21.21; O233 2.26 12.44 20.11; H234 1.40 12.92 23.24; H235 0.71 14.75 21.20; H236 2.22 15.02 20.35; H237 2.19 14.94 22.14; H238 8.07 6.96 19.34; O239 4.33 8.83 22.73; C240 4.74 9.64 23.59; C241 5.02 9.04 24.98; F242 4.61 9.87 25.95; F243 6.35 8.86 25.14; F244 4.42 7.87 25.14; C245 5.04 10.99 23.41; C246 4.99 11.60 22.16; C247 5.46 13.01 21.97; O248 4.58 11.01 21.10; H249 5.39 11.56 24.26; H250 6.27 13.03 21.24; H251 5.80 13.46 22.91; H252 4.65 13.61 21.55"}, {"state": "Htfac", "formula": "C₅H₅O₂F₃", "bonded_neighbours_Å": {"H1": "O11 1.02"}, "bader_charges_e": {"H1": 0.65, "O11": -1.19}}, {"state": "the surface without its Ti atom and with 4 H in its place", "formula": "Ti₆₃H₄O₁₂₈", "other_starts_relaxed_by_dft_lie_higher_by_eV": [0.05, 0.14], "bonded_neighbours_Å": {"H192": "O175 0.98", "H193": "O188 0.96", "H194": "O149 0.97", "H195": "O173 0.98", "O188": "H193 0.96, Ti157 1.92", "O149": "H194 0.97, Ti133 1.99, Ti157 1.99", "O164": "Ti156 1.84, Ti154 1.84", "O175": "H192 0.98, Ti182 1.96, Ti156 2.02", "O173": "H195 0.98, Ti179 1.96, Ti154 2.02"}, "gap_eV": {"r²SCAN+rVV10": 2.83, "HSE06-D3(BJ)": 3.96}, "dipole_e_Å": 0.21, "positions_Å": "O149 4.02 8.76 16.40; O164 6.36 7.03 17.34; O173 4.00 6.24 18.33; O175 6.42 9.52 18.33; O188 3.60 9.07 18.82; H192 5.49 9.35 18.58; H193 3.29 9.30 19.71; H194 4.75 8.22 16.74; H195 3.89 7.18 18.58"}, {"state": "Ti(tfac)₄", "formula": "TiC₂₀H₁₆O₈F₁₂", "other_starts_relaxed_by_dft_lie_higher_by_eV": [0.06], "bonded_neighbours_Å": {"Ti1": "8 O at 2.00 to 2.17"}, "bader_charges_e": {"Ti1": 2.38, "O2": -1.17, "O11": -1.18, "O16": -1.17, "O25": -1.18, "O30": -1.17, "O39": -1.18, "O44": -1.17, "O53": -1.18}, "homo_lumo_gap_eV": {"r²SCAN+rVV10": 2.63, "HSE06-D3(BJ)": 3.5}, "positions_Å": "Ti1 11.30 10.81 11.40; O2 9.44 10.96 12.14; C3 8.53 10.12 12.43; C4 7.38 10.76 13.21; F5 6.88 11.81 12.54; F6 6.38 9.90 13.45; F7 7.83 11.21 14.39; C8 8.49 8.79 12.10; C9 9.55 8.19 11.37; C10 9.40 6.77 10.91; O11 10.60 8.78 11.07; H12 7.62 8.21 12.36; H13 8.99 6.79 9.89; H14 8.73 6.20 11.54; H15 10.38 6.30 10.86; O16 12.95 9.72 11.13; C17 13.48 8.75 11.76; C18 14.63 8.11 10.98; F19 15.25 7.14 11.66; F20 14.17 7.58 9.83; F21 15.55 9.03 10.65; C22 13.14 8.26 13.00; C23 12.08 8.84 13.74; C24 11.83 8.39 15.14; O25 11.34 9.74 13.29; H26 13.72 7.46 13.43; H27 12.16 7.37 15.31; H28 10.78 8.50 15.39; H29 12.40 9.04 15.82; O30 12.12 11.97 12.82; C31 12.18 13.22 13.00; C32 13.14 13.58 14.13; F33 13.19 14.90 14.38; F34 14.39 13.19 13.83; F35 12.79 12.97 15.27; C36 11.50 14.21 12.34; C37 10.60 13.89 11.29; C38 9.76 14.97 10.69; O39 10.44 12.73 10.85; H40 11.62 15.24 12.64; H41 8.81 15.01 11.22; H42 9.54 14.74 9.65; H43 10.23 15.95 10.77; O44 10.68 10.60 9.50; C45 10.99 11.17 8.41; C46 10.02 10.80 7.28; F47 10.37 11.34 6.10; F48 8.79 11.23 7.58; F49 9.96 9.47 7.12; C50 12.05 12.00 8.16; C51 12.96 12.34 9.19; C52 14.19 13.13 8.86; O53 12.81 12.00 10.39; H54 12.22 12.36 7.16; H55 15.00 12.42 8.65; H56 14.49 13.73 9.72; H57 14.05 13.75 7.98"}, {"state": "H₂O", "formula": "H₂O", "bonded_neighbours_Å": {"H1": "O2 0.96"}, "bader_charges_e": {"H1": 0.57, "O2": -1.14}}]}, "notes_on_the_results": {"doubts": ["In the surface with 3 tfac on its Ti atom and 3 H on its O atoms the ligands come within 2.7 Å of their periodic images, so its energy is that of a crowded layer.", "In the surface with 4 tfac on its Ti atom and 4 H on its O atoms the ligands come within 2.4 Å of their periodic images, so its energy is that of a crowded layer."]}, "run_times": ["r²SCAN+rVV10 relaxation in our DFT code, with the learned potential PET-MAD choosing the steps, 15 runs (192 to 252 atoms): 89 to 446 s each on 16 vCPUs (AMD EPYC, Intel Xeon).", "r²SCAN+rVV10 single point in our DFT code, with a search for lower electronic states, 15 runs (192 to 252 atoms): 175 to 1,524 s each on 16 vCPUs (AMD EPYC, AMD EPYC 9755, Intel Xeon, Intel Xeon 6975P-C, Intel Xeon Platinum 8488C).", "search for low forms with the learned potential PET-MAD and D3(BJ), 11 runs (195 to 252 atoms): 3,417 to 16,089 s each on 16 vCPUs (AMD EPYC, Intel Xeon).", "search for low forms with the learned potential PET-MAD and D3(BJ) (192 atoms): 4,160 s on 32 vCPUs (AMD EPYC).", "rev-vdW-DF2 single point in our DFT code, with a search for lower electronic states, 5 runs (192 to 252 atoms): 127 to 201 s each on 16 vCPUs (AMD EPYC).", "RPBE single point in our DFT code, with a search for lower electronic states, 5 runs (192 to 252 atoms): 111 to 201 s each on 16 vCPUs (AMD EPYC, AMD EPYC 9755, Intel Xeon).", "HSE06-D3(BJ) single point in our DFT code, with a search for lower electronic states, 3 runs (192 to 195 atoms): 24 to 30 s each on one H200.", "ωB97M-V single point in our DFT code, with a search for lower electronic states, 3 runs (192 to 195 atoms): 55 to 65 s each on one H200.", "HSE06-D3(BJ) single point in our DFT code, with a search for lower electronic states, 2 runs (237 to 252 atoms): 35 to 36 s each on one H100.", "ωB97M-V single point in our DFT code, with a search for lower electronic states, 2 runs (237 to 252 atoms): 97 to 101 s each on one H100.", "search for a molecule's low forms with the learned potential OrbMol-v2, 3 runs (3 to 57 atoms): 8 to 693 s each on 8 vCPUs (AMD EPYC).", "r²SCAN+rVV10 relaxation of a molecule in our DFT code, with the learned potential OrbMol-v2 choosing the steps, 4 runs (3 to 57 atoms): 14 to 575 s each on 16 vCPUs (AMD EPYC, Intel Xeon).", "r²SCAN+rVV10 single point of a molecule in our DFT code, with a search for lower electronic states, 3 runs (15 to 57 atoms): 43 to 732 s each on 16 vCPUs (AMD EPYC, Intel Xeon).", "rev-vdW-DF2 single point of a molecule in our DFT code, with a search for lower electronic states, 2 runs (15 to 57 atoms): 20 to 69 s each on 16 vCPUs (AMD EPYC).", "RPBE single point of a molecule in our DFT code, with a search for lower electronic states, 2 runs (15 to 57 atoms): 10 to 109 s each on 16 vCPUs (AMD EPYC, Intel Xeon).", "HSE06-D3(BJ) single point of a molecule in our DFT code, with a search for lower electronic states (15 atoms): 19 s on one H200.", "ωB97M-V single point of a molecule in our DFT code, with a search for lower electronic states (15 atoms): 22 s on one H200.", "HSE06-D3(BJ) single point of a molecule in our DFT code, with a search for lower electronic states (57 atoms): 516 s on 16 vCPUs (Intel Xeon).", "a run of our DFT code that needed more memory (57 atoms): 184 s on 16 vCPUs (Intel Xeon).", "ωB97M-V single point of a molecule in our DFT code, with a search for lower electronic states (57 atoms): 54 s on one H100.", "r²SCAN+rVV10 single point of a molecule in our DFT code, with a search for lower electronic states (3 atoms): 32 s on 8 vCPUs (AMD EPYC).", "rev-vdW-DF2 single point of a molecule in our DFT code, with a search for lower electronic states (3 atoms): 18 s on 8 vCPUs (AMD EPYC).", "RPBE single point of a molecule in our DFT code, with a search for lower electronic states (3 atoms): 11 s on 8 vCPUs (AMD EPYC).", "HSE06-D3(BJ) single point of a molecule in our DFT code, with a search for lower electronic states (3 atoms): 20 s on 8 vCPUs (AMD EPYC).", "ωB97M-V single point of a molecule in our DFT code, with a search for lower electronic states (3 atoms): 66 s on 8 vCPUs (AMD EPYC).", "r²SCAN+rVV10 single point of the bulk crystal in our DFT code, with a search for lower electronic states (6 atoms): 10 s on 16 vCPUs (AMD EPYC).", "rev-vdW-DF2 single point of the bulk crystal in our DFT code, with a search for lower electronic states (6 atoms): 6 s on 16 vCPUs (AMD EPYC).", "RPBE single point of the bulk crystal in our DFT code, with a search for lower electronic states (6 atoms): 8 s on 16 vCPUs (AMD EPYC).", "HSE06-D3(BJ) single point of the bulk crystal in our DFT code, with a search for lower electronic states (6 atoms): 13 s on one H200.", "ωB97M-V single point of the bulk crystal in our DFT code, with a search for lower electronic states (6 atoms): 15 s on one H200."]}